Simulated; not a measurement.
{"formula": "KZnBe3F9", "space_group": "P-6c2", "property": "Bader charges", "method": {"name": "r²SCAN, with Bader's analysis of the density", "program": "our DFT code", "known_error": "In our tests on over 100 crystals, our DFT code's and VASP's mean charges of an element differed by 0.01 e in the median, and by about 0.3 e at most, in perchlorates, where our DFT code's match a calculation with all the electrons."}, "notes": ["A Bader charge is not an oxidation state: in a salt it's usually smaller, and in an alloy it also counts how the atoms share the space.", "Our own script averages the atoms' charges, and gives any maximum of the density on a bond between two like atoms of a non-metal or metalloid to those atoms.", "The remaining notes are on the crystal's structure and ground state.", "The gap of a halide in r²SCAN is typically 25 to 35% too narrow, by our tests."], "structure": {"cell": {"a": 6.566, "c": 9.635}, "sites": [["K", "2a", 0, 0, 0], ["Zn", "2c", "1/3", "2/3", 0], ["Be", "6k", 0.4475, 0.0555, 0.25], ["F", "6k", 0.4237, 0.2833, 0.25], ["F", "12l", 0.0822, 0.4094, 0.1182]], "relaxed_in": "r²SCAN", "starting_structure": "a measured one from the Crystallography Open Database"}, "values": {"mean_charges_e": {"K": 0.93, "Zn": 1.56, "Be": 1.79, "F": -0.87}, "mean_basin_volumes_Å3": {"K": 20.6, "Zn": 8.4, "Be": 1.3, "F": 15.4}}, "ground_state": {"method": "r²SCAN", "program": "our DFT code", "energy_above_hull_meV_per_atom": 0, "magnetic_order": "none"}, "notes_on_the_results": {"notes": ["The basins leave out 5% of the cell, where the density is under 0.001 electrons per bohr³."]}, "run_times": {"this_property": ["Our DFT code, r²SCAN single point with Bader charges (28 atoms, 144 k-points): 38 s on 4 vCPUs (AMD EPYC)."]}}